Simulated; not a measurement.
{"formula": "AgCuIn2Te4", "space_group": "I-42m", "property": "lattice thermal conductivity", "of": {"temperature_K": 600}, "method": {"name": "the phonons' Boltzmann equation with three-phonon, four-phonon and isotope scattering, and wave-like tunnelling between branches, on forces from r²SCAN+rVV10", "program": "The DFT code, phono3py 4.13 and FourPhonon 1.3, with our own scripts for the force constants", "known_error": "In our tests near 300 K, some in PBEsol, crystals that were too anharmonic for this method or had imaginary modes came out at 0.3 to 4 times the measured value."}, "notes": ["Ag and Cu are ordered here on sites with like surroundings, over which a real sample may mix them at random. The conductivity is the ordered model's. Scattering by disorder is left out, so the disordered alloy's may be several times lower, above all where it mixes unlike masses.", "Wavevectors q are in the reciprocal axes of the conventional cell.", "The values leave out spin–orbit coupling.", "The remaining notes are on the crystal's structure and ground state.", "The ground state's two gaps alone don't show whether spin–orbit coupling has inverted the bands.", "r²SCAN+rVV10 puts Cu's and Ag's filled d levels too high, so such a compound's gap is typically 0.6 to 1.1 eV too narrow, and can close.", "With spin–orbit coupling a gap in r²SCAN+rVV10 is usually too narrow, unless the bands are inverted, so it needn't be nearer the real one than the gap without."], "caution": "Some of these results are doubtful; see the notes after them.", "structure": {"cell": {"a": 6.332, "c": 12.583}, "sites": [["Ag", "2a", 0, 0, 0], ["Cu", "2b", 0, 0, 0.5], ["In", "4d", 0, 0.5, 0.25], ["Te", "8i", 0.2365, 0.2365, 0.3855]], "relaxed_in": "r²SCAN+rVV10", "starting_structure": "a calculated one from the Alexandria database"}, "values": {"conductivity_W_per_m_K": null}, "ground_state": {"method": "r²SCAN+rVV10", "program": "dft", "energy_above_hull_meV_per_atom": 4, "magnetic_order": "none"}, "notes_on_the_results": {"notes": ["The conductivity isn't settled, since in displacements as large as thermal motion's at 600 K the cubic forces are 33.0% of the harmonic ones, and we trust force constants of the lattice at rest only up to 30%. Its phonons' widths are on average 6.2% of their frequencies. The fitted force constants give no imaginary phonon.", "The solution itself came to 1.29 W/(m K), as a mean over directions. That and the figures below may be far off, and count as no values. In our tests, crystals that were too anharmonic mostly came out at 0.4 to 0.9 times their measured conductivities, but CuI at 4 times. The force constants were fitted to the forces in 140 randomly displaced supercells, without the long-range forces of Born charges, for which the crystal's gap in r²SCAN+rVV10 is too narrow.", "By direction, the solution came to 1.34 W/(m K) in the plane of a and b, and 1.20 along c.", "The heat capacity is 1.30 MJ/(m³ K). In displacements as large as classical thermal motion's, the cubic forces are 33% of the harmonic ones. The strongest bonds set that figure, which says little of a loosely held atom. Over all the modes, most of which carry little heat, the phonons' widths are on average 6.2% of their frequencies, and would be 3.6% without four-phonon scattering. Four-phonon collisions make 37% of the scattering of those that carry the heat.", "Half of the heat is carried by phonons below 21 cm⁻¹, and nine tenths below 66, in a spectrum that reaches 191. Half is carried by free paths of over 46 nm, in modes that hold 0.49% of the heat capacity. Half is carried by phonons that are faster than 1.7 km/s, and half by those that live longer than 24 ps. These medians follow whichever modes still carry the heat, so more scattering can raise them.", "By frequency, in steps of 10 cm⁻¹ from zero, the shares of the heat are 12, 36, 17, 9, 8, 6, 3, 3 and 2%, with 4% above 90. By branch, counted from the lowest at each wavevector, the first 6 carry 27, 26, 18, 2, 4 and 3%, and the other 18 together 19%.", "These are the 8 modes with the largest shares of the heat on this mesh of 1,210 wavevectors, each with its number of equivalent wavevectors, its frequency, speed and lifetime, and their joint share: branch 3 at q = (1/11, 0, 0), ×4, 16 cm⁻¹, 3.2 km/s, 70 ps, 5.9%; branch 2 at q = (1/11, 0, 0), ×4, 10 cm⁻¹, 1.9 km/s, 140 ps, 4.1%; branch 2 at q = (1/11, 0, 1/5), ×8, 14 cm⁻¹, 1.8 km/s, 66 ps, 3.4%; branch 1 at q = (1/11, 0, 0), ×4, 9 cm⁻¹, 1.9 km/s, 120 ps, 3.3%; branch 3 at q = (0, 0, 1/5), ×2, 17 cm⁻¹, 3.2 km/s, 63 ps, 3.0%; branch 3 at q = (1/11, 0, 1/5), ×8, 25 cm⁻¹, 3.3 km/s, 17 ps, 2.8%; branch 1 at q = (0, 0, 1/5), ×2, 10 cm⁻¹, 1.8 km/s, 170 ps, 2.8%; branch 2 at q = (0, 0, 1/5), ×2, 10 cm⁻¹, 1.8 km/s, 170 ps, 2.8%. The modes nearest Γ also stand for the longer waves that the mesh misses, so their shares, and those of the lowest frequencies, depend on the mesh. The four-phonon rates are sampled at random, so the lifetime and share of a mode that is scattered mostly that way can be far off.", "It would be 62% higher without four-phonon scattering, the same with one isotope of each element, and 1% lower by relaxation times, which treat every collision as resisting the flow. Tunnelling between modes gives 10% of it, or 0.12 W/(m K), which is left out of the shares of the heat above. Our own correction for the longest sound waves, which phono3py's mesh samples poorly, gives 14% of the conductivity. In grains of 100 nm, whose walls scatter every phonon, it is 0.86 W/(m K), or 67% as much. Of the heat in those grains, tunnelling aside, half is carried below 31 cm⁻¹ and nine tenths below 78, and the lowest three branches carry 57%. With the bulk crystal's tunnelling, the conductivity within such a grain is 0.93 W/(m K) along a, 0.93 along b and 0.73 along c. Tunnelling isn't calculated again for the mean values without four-phonon scattering, with one isotope of each element and in grains, but is held at 0.12 W/(m K).", "By the fitted force constants, the lowest optical mode at Γ is 34 cm⁻¹, moving the atoms mostly perpendicular to c, with 43% of its kinetic energy on Te, 27% on Ag and 25% on In; and the lowest mode of the waves that double the cell, at q = (1/2, 1/2, 0), is 26 cm⁻¹, moving the atoms mostly perpendicular to c, with 51% of its kinetic energy on Te, 36% on Ag and 12% on Cu. Under 40 cm⁻¹ the fit can be off by tens of cm⁻¹, and can hide a weak instability.", "At 600 K its phonons are strongly damped. Heat then also shifts their frequencies, which is left out, and can change the value by a third or more.", "A separate calculation of its harmonic spectrum, by frozen waves, found no imaginary mode at its own wavevectors."]}, "run_times": {"this_property": ["Drawing of randomly displaced supercells: 1 s on 4 vCPUs (Intel Xeon).", "r²SCAN+rVV10 single point, 144 runs: from 13 s (24 atoms, 16 k-points) to 5.3 min (40 atoms, 60 k-points) on 16 vCPUs (AMD EPYC), summing to 79 min.", "phono3py and FourPhonon, phonon Boltzmann transport with three-phonon scattering and randomly sampled four-phonon processes, after a fit of force constants to given forces (8 atoms, 1,210 three-phonon q-points): 3.5 min on 16 vCPUs (AMD EPYC).", "Together these used 22 vCPU-hours."]}}